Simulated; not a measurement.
{"formula": "Y5Ga2Ge", "space_group": "I4/mcm", "property": "relaxed structure and formation energy", "method": {"name": "r²SCAN", "program": "dft", "known_error": "On alloys and other crystals with few anions or none in our tests, it missed measured formation enthalpies by 0.05 eV per atom and volumes by 1.5% on average. Its competing phases and elements may have used any of our builds. Put on one zero, their energies agreed within 0.13 meV per atom in nine of ten, but about one magnetic run in fifty ended in another state."}, "notes": ["A learned potential took the relaxation's first steps, and DFT finished it. No distortion of lower symmetry was looked for, except any that an order of spins or orbitals brings, so the crystal may be unstable against one.", "The hull is built from a list of measured and predicted phases of these elements, in the same method. Most of those were relaxed by a learned potential and then loosely by DFT, which in a few left the potential's cell as it was.", "In our tests the cohesive energies of 22 transition metals missed by 0.4 eV per atom on average, and a compound carries its elements' errors in proportion.", "The states at the Fermi level are averaged over about 0.1 eV.", "A label such as Y1 counts that element's sites, in the structure's order.", "The formation energy is relative to hcp Y (ferromagnetic in r²SCAN, unlike the real metal; the moments lower that metal by about 40 meV per Y atom), α-Ga and diamond Ge.", "Our list of phases has no other structure of this formula, so none was compared."], "structure": {"cell": {"a": 7.697, "c": 13.699}, "sites": [["Y", "4c", 0, 0, 0], ["Y", "16l", 0.167, 0.667, 0.1472], ["Ga", "8h", 0.3749, 0.8749, 0], ["Ge", "4a", 0, 0, 0.25]], "relaxed_in": "r²SCAN", "before_relaxation": {"source": "a calculated one from the Alexandria database", "space_group": "I4/mcm", "cell": {"a": 7.702, "c": 13.778}, "sites": [["Y", "4c", 0, 0, 0], ["Y", "16l", 0.1669, 0.6669, 0.1478], ["Ga", "8h", 0.3747, 0.8747, 0], ["Ge", "4a", 0, 0, 0.25]]}}, "values": {"formation_energy_eV_per_atom": -0.681, "energy_above_hull_meV_per_atom": 38, "cohesive_energy_eV_per_atom": 4.45, "band_gap_eV": 0.0, "states_at_fermi_level_per_eV_per_atom": 0.8, "unenhanced_sommerfeld_coefficient_mJ_per_K2_per_mol_of_atoms": 1.89, "density_g_per_cm3": 5.37, "volume_Å3_per_atom": 25.37, "magnetic_order": "none", "dimensions_of_bonding": 3, "is_polar": false, "nearest_neighbours_Å": {"Ga–Ga": 2.72, "Y–Ga": 3.03, "Y–Ge": 3.19}, "neighbours": {"Y1": "4 Ga at 3.04 Å, 2 Ge at 3.42 Å and 8 Y at 3.51 Å", "Y2": "3 Ga (1 at 3.03 and 2 at 3.04 Å), 2 Ge at 3.19 Å and 6 Y at 3.35 to 3.81 Å", "Ga": "1 Ga at 2.72 Å and 8 Y (2 at 3.03 and 6 at 3.04 Å)", "Ge": "10 Y (8 at 3.19 and 2 at 3.42 Å)"}, "lowest_mixture_of_other_formulas": [{"formula": "Y5GaGe2", "space_group": "C2/m", "share_of_atoms": 0.5, "formation_energy_eV_per_atom": -0.825, "structure_is_from": "our own calculations"}, {"formula": "Y3Ga2", "space_group": "I4/mcm", "share_of_atoms": 0.469, "formation_energy_eV_per_atom": -0.653, "structure_is_from": "the Materials Project"}, {"formula": "Y", "share_of_atoms": 0.031}], "energy_above_that_mixture_meV_per_atom": 38}, "notes_on_the_results": {"notes": ["The relaxed crystal is itself among the listed phases, one built by analogy with a form of Ce₅Ga₂Ge.", "No lower state came from starting with parallel or opposed spins. The first, coarse run had moments, which died in the relaxation."]}, "run_times": {"relaxation_and_ground_state": ["The learned potential PET-MAD, first guess at the structure, which DFT may not use (16 atoms): 15 s on 4 vCPUs (AMD EPYC).", "r²SCAN single point, 7 runs (16 atoms): from 21 s (75 k-points, light settings) to 78 s (75 k-points, spin-polarised, light settings) on 4 vCPUs (Intel Xeon), summing to 6.3 min.", "r²SCAN single point, 4 runs (16 atoms, 75 k-points, spin-polarised, light settings): 11 to 37 s each on 16 vCPUs, summing to 1.7 min.", "r²SCAN relaxation, 2 runs (16 atoms, 5×5×5 k-mesh, spin-polarised): 46 s (6 steps) and 74 s (5 steps) on 16 vCPUs (Intel Xeon).", "r²SCAN single point with band energies (16 atoms, 5×5×5 k-mesh, bands at 70 k-points): 9 s on 16 vCPUs (AMD EPYC).", "Together these used 87 vCPU-minutes."]}}